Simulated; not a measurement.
{"formula": "SiO2", "space_group": "I-42d", "property": "infrared spectrum", "method": {"name": "r²SCAN, from the harmonic vibrations at Γ and the Born charges", "program": "dft", "known_error": "In our tests of r²SCAN on 200 measured infrared and Raman lines of 41 crystals, half of the frequencies were within 1.6% and nine in ten within 7%, soft ones worst, but no intensity was compared with a measurement."}, "notes": ["By symmetry, the optical modes are A1 + 2B1, seen in Raman spectra alone; 2B2 + 4E, seen in both Raman and infrared spectra; and 2A2, seen in neither.", "The lines are at their harmonic, transverse frequencies. Stability away from Γ wasn't calculated. Intensities are areas, averaged over directions and for a mole of the formula as it's written. A relative one has the largest as 100, and is null where symmetry forbids the line. Brackets give the direction of the field that is absorbed. Only the main shares of the kinetic energy are given. A line with no motion named may still stretch bonds.", "The remaining notes are on the crystal's structure and ground state.", "A real form can lie above another if it is made at high pressure or temperature. DFT can also misrank two forms, as r²SCAN puts rutile above anatase, and hcp Co above bcc.", "The gap in r²SCAN is typically 20 to 30% too narrow, by our tests."], "caution": "The crystal's structure or ground state is in some doubt; see the notes after the results.", "structure": {"cell": {"a": 4.949, "c": 7.313}, "sites": [["Si", "4a", 0, 0, 0], ["O", "8d", 0.0977, 0.25, 0.125]], "relaxed_in": "r²SCAN", "starting_structure": "a calculated one from the Materials Project"}, "values": {"infrared_active_lines": 6, "strongest_line_cm-1": 1090, "its_intensity_km_per_mol": 1167, "total_intensity_km_per_mol": 2443, "highest_polar_longitudinal_frequency_cm-1": 1236, "lines": [{"frequency_cm-1": 142, "symmetry": "E (⊥ c)", "relative_intensity": 0, "raman_active": true, "kinetic_energy": "O 98%"}, {"frequency_cm-1": 334, "symmetry": "A1", "relative_intensity": null, "raman_active": true, "kinetic_energy": "O 100%"}, {"frequency_cm-1": 375, "symmetry": "A2", "relative_intensity": null, "raman_active": false, "kinetic_energy": "O 100%"}, {"frequency_cm-1": 432, "symmetry": "B1", "relative_intensity": null, "raman_active": true, "kinetic_energy": "O 90%"}, {"frequency_cm-1": 445, "symmetry": "B2 (∥ c)", "relative_intensity": 17, "raman_active": true, "kinetic_energy": "O 70%, Si 30%"}, {"frequency_cm-1": 466, "symmetry": "E (⊥ c)", "relative_intensity": 25, "raman_active": true, "kinetic_energy": "O 58%, Si 42%"}, {"frequency_cm-1": 770, "symmetry": "B1", "relative_intensity": null, "raman_active": true, "kinetic_energy": "Si 90%"}, {"frequency_cm-1": 784, "symmetry": "E (⊥ c)", "relative_intensity": 12, "raman_active": true, "kinetic_energy": "Si 86%"}, {"frequency_cm-1": 1080, "symmetry": "B2 (∥ c)", "relative_intensity": 54, "raman_active": true, "kinetic_energy": "O 77%, Si 23%", "motion": "stretches Si–O"}, {"frequency_cm-1": 1090, "symmetry": "E (⊥ c)", "relative_intensity": 100, "raman_active": true, "kinetic_energy": "O 76%, Si 24%", "motion": "stretches Si–O"}, {"frequency_cm-1": 1131, "symmetry": "A2", "relative_intensity": null, "raman_active": false, "kinetic_energy": "O 100%", "motion": "stretches Si–O"}]}, "ground_state": {"method": "r²SCAN", "program": "dft", "energy_above_hull_meV_per_atom": 6, "magnetic_order": "none"}, "notes_on_the_results": {"notes": ["The Born charges, as means over directions and each element's atoms, are 3.33 for Si and −1.67 for O.", "The remaining notes are on the crystal's structure and ground state.", "The crystal lies 6 meV per atom above another structure of this formula, a measured one (COD 9005017) in space group P3_221."]}, "run_times": {"this_property": ["r²SCAN DFPT Γ-point phonons, permittivity and Born charges with their ground state (6 atoms, 5×5×5 k-mesh): 38 s on 4 vCPUs (AMD EPYC)."]}}